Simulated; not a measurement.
{"formula": "RuPt2Sn4", "space_group": "R-3m", "property": "orbital make-up of the electronic states", "method": {"name": "r²SCAN, with Löwdin's projections of the states", "program": "our DFT code", "known_error": "In our tests on 61 crystals, our DFT code and VASP agreed within 0.05 eV on a centre and 1 point on a share nine times in ten, but another choice of orbitals often changes a share by 10 to 60% of itself, and typically moves a centre by 0.1 eV, or by 0.3 for an early metal's d and 0.7 for a metal's p."}, "notes": ["Our DFT code projects the states on free atoms' orbitals, made orthogonal by Löwdin's method, and our own script averages over energy, so counts and shares are approximate.", "A shell's centre is the mean energy of the middle 80% of its filled states, over all its element's atoms, and its marks are the means around their 10% and 90% points. Its count includes its share of the bonds, so a formally empty shell has one too.", "Energies are from the Fermi level, and states are counted down to −12 eV, or −17 for Sn 5s and Sn 5p. A shell may have gaps between its marks, so its centre is a mean and needn't be a level. Weight in a distant band can pull a mark far out, and the centre too.", "Densities of states are of both spins, and are converged to about 5%, except beside narrow peaks and in dips. Those at the Fermi level are averaged over about 0.1 eV, so beside a steep edge they take in its tail.", "The rest of the states lies in shells that aren't named, such as most elements' outer s, or in no orbital, as between the atoms. Most metals' empty p shells aren't projected on, so their neighbours' counts and shares take in part of that weight.", "These states are calculated without spin–orbit coupling, which would split Pt 5d and Sn 5p."], "structure": {"cell": {"a": 4.217, "c": 28.521}, "sites": [["Ru", "3a", 0, 0, 0], ["Pt", "6c", 0, 0, 0.0965], ["Sn", "6c", 0, 0, 0.1996], ["Sn", "6c", 0, 0, 0.3763]], "relaxed_in": "r²SCAN", "starting_structure": "a calculated one from the Alexandria database"}, "values": {"filled_shells": {"Ru 4d": {"electrons_per_atom": 7.6, "centre_eV": -1.8, "lower_mark_eV": -4.5, "upper_mark_eV": -0.5}, "Pt 5d": {"electrons_per_atom": 9.0, "centre_eV": -3.82, "lower_mark_eV": -5.5, "upper_mark_eV": -2.0}, "Sn 5s": {"electrons_per_atom": 1.4, "centre_eV": -7.52, "lower_mark_eV": -10.1, "upper_mark_eV": -2.2}, "Sn 5p": {"electrons_per_atom": 2.4, "centre_eV": -3.65, "lower_mark_eV": -7.7, "upper_mark_eV": -0.9}}, "states_at_the_fermi_level_per_eV_per_atom": 0.42, "mean_states_per_eV_per_atom_in_ranges_from_the_fermi_level": {"−1.5 to 0 eV": 0.78, "−0.3 to 0 eV": 0.46, "0 to 0.3 eV": 0.37, "0 to 1.5 eV": 0.36}, "shares_at_the_fermi_level_percent": {"Ru 4d": 37, "Sn 5p": 32, "Pt 5d": 17, "Sn 5s": 9, "the rest": 5}, "states_at_the_fermi_level_per_eV_per_atom_of_its_element": {"Ru 4d": 1.1, "Pt 5d": 0.25, "Sn 5s": 0.063, "Sn 5p": 0.24}}, "ground_state": {"method": "r²SCAN", "program": "our DFT code", "energy_above_hull_meV_per_atom": 86, "magnetic_order": "none"}, "notes_on_the_results": {"notes": ["Within 1.5 eV of the Fermi level the density of states, per eV and atom and averaged over about 0.1 eV, is highest (1.23) at −1.00 eV. It stays above half of that from −1.48 to −0.43 eV. Within 1.5 eV of the Fermi level it is lowest (0.32) at +0.95 eV."]}, "run_times": {"this_property": ["Our DFT code, r²SCAN single point with density of states (7 atoms, 10×10×10 k-mesh, 18×18×18 k-mesh for the density of states): 29 s on 16 vCPUs (AMD EPYC)."]}}